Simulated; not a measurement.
{"material": "PdCoO₂ on AlN(000-1)", "family": "contacts to nitride semiconductors", "design": {"semiconductor": "AlN", "face": "(000-1)", "contact": "PdCoO2"}, "name": "PdCoO₂ on AlN(000-1)", "semiconductor": "AlN", "semiconductor_face": "(000-1)", "contact": "PdCoO2", "contact_structure": "delafossite", "contact_space_group": "R-3m", "spin": "none, so any magnetic order is left out", "terminating_element": null, "segregated_element": null, "method": "Periodic cells of alternating semiconductor and contact, each with two interfaces and its own orientation of the contact, which takes the strain. The learned potential PET-MAD chose each cell's endings and arrangement. Our DFT code then relaxed all but the semiconductor's middle in r²SCAN (PAW, 480 eV). A barrier joins r²SCAN's Fermi level to the bulk's HSE06 band edges through the electrostatic potential in that middle, with spin–orbit coupling in the valence edge. It is the named face's, and the interface energy is the mean of that face's and the opposite one's. The interface energy is against the bulk semiconductor and the strained contact, whose strain energy is the learned potential's, at the chemical potentials given, which are in the middle of any range that is left free, and against the pure element for any added atoms. That with no reservoir has each cell at the potentials that favour it least, of those that the two crystals allow. A relaxation has settled once its forces are under 0.12 eV/Å and the next step promises under 0.03 eV, or once they are under 0.35 eV/Å and two steps have gained under 0.03 eV.", "check_against_measurements": {"summary": "This method failed its comparison with measurements on such contacts. Against published electron barriers of 13 contacts on GaN and AlN, it was 1.16 eV off (root mean square), though studies of n-type and p-type layers differ by more than that among themselves. Within one study, the difference between two contacts was 1.00 eV off, which is worse than the 0.42 eV of predicting none. AlGaN₂, BN, most compounds and interface energies are unchecked. That comparison came before the search was made to favour stoichiometric faces, and a rerun of most of its cases was still worse than predicting none. The calculated gaps of GaN and AlN are 3.15 and 5.61 eV, against a measured 3.43 (Liu et al., MRS Proceedings) and 6.02 (Physical Review B 82, 075208, 2010). So these values are this method's, and aren't known to be a real contact's.", "properties": {}}, "notes": ["on this polar face the barrier is rough, as the potential's slope in the semiconductor's middle is followed in a straight line to the face", "every interface is clean and at 0 K; the search lets the outer 3 to 4 Å of each crystal mix, which for a reactive metal can take up most or all of the contact, as that may be only 11 Å thick", "the search is short and can miss the lowest arrangement, and the barriers have no image lowering or band bending", "the k-mesh is shifted to leave out the zone's centre, so states at a band's very edge aren't sampled; a negative barrier means that the Fermi level lies in the band, and its size is rough", "VASP supplied the band edges' small steps from the k-mesh to the true extrema, and the spin–orbit shift", "in choosing the cells, any more or less N than a stoichiometric face has was priced at whichever end of the semiconductor's range of chemical potentials favours it least", "the search could add or remove outer atoms, so the element that meets the contact needn't be the one that usually ends this face"], "caution": "Some of these results are doubtful; see the notes after them.", "electron_barrier_eV": 5.3, "hole_barrier_eV": 0.31, "hse06_band_gap_eV": 5.61, "interface_energy_J_per_m2": -5.84, "interface_energy_with_no_reservoir_J_per_m2": -0.54, "values_are": "means over the cells", "cells_without_a_result": 0, "barrier_standard_error_eV": 0.27, "barrier_standard_error_is": "from the 0.27 eV by which such a contact's cells usually scatter", "chemical_potentials_against_the_elements_eV": {"Al": -1.63, "N": -1.63, "Pd": -1.44, "Co": -1.44, "O": -0.72}, "cells": [{"contact_face": "(0001)", "contact_strains_percent": [-4.8, -4.8], "area_angstrom2": 25.1, "formula": "Al27Co12N23O27Pd8", "electron_barrier_eV": 5.3, "hole_barrier_eV": 0.31, "interface_energy_J_per_m2": -5.84, "rough_electron_barrier_at_the_opposite_face_eV": 1.23, "k_mesh": [6, 6, 1], "largest_force_eV_per_angstrom": 0.112, "relaxation_settled": true, "thickest_mixed_layer_angstrom": 0.9, "contact_atoms": 47, "contact_atoms_over_3.6_angstrom_from_the_semiconductors": 28, "structure_from_the_learned_potential": {"lattice_angstrom": [[4.659, 2.69, 0.0], [-4.659, 2.69, 0.0], [3.046, -0.7, 37.877]], "species": ["O", "O", "O", "O", "Co", "Co", "Co", "Co", "O", "O", "O", "O", "Al", "Al", "Al", "N", "N", "O", "Al", "Al", "Al", "N", "N", "N", "Al", "Al", "Al", "N", "N", "N", "Al", "Al", "Al", "N", "N", "N", "Al", "Al", "Al", "N", "N", "N", "Al", "Al", "Al", "N", "N", "N", "Al", "Al", "Al", "N", "N", "N", "Al", "Al", "Al", "N", "N", "N", "Al", "Al", "Al", "O", "O", "O", "O", "O", "O", "Co", "Co", "Co", "Co", "O", "O", "O", "O", "Pd", "Pd", "Pd", "Pd", "O", "O", "O", "O", "Co", "Co", "Co", "Co", "O", "O", "O", "O", "Pd", "Pd", "Pd", "Pd"], "cartesian_positions_angstrom": [[-0.731, 2.926, -14.063], [1.612, 1.604, -14.07], [-3.048, 1.58, -14.063], [-0.705, 0.239, -14.066], [0.812, 2.937, -13.08], [-3.799, 2.945, -13.09], [-1.494, 4.282, -13.068], [-1.493, 1.566, -13.066], [2.302, 2.896, -11.981], [-2.181, 2.899, -11.977], [0.055, 4.393, -11.932], [0.048, 1.566, -11.881], [-0.0, 0.222, -10.505], [1.611, 2.691, -10.288], [-1.606, 2.698, -10.252], [-1.541, 0.922, -9.637], [1.541, 0.923, -9.637], [0.003, 3.506, -9.611], [-1.541, 0.896, -7.743], [1.541, 0.899, -7.743], [0.002, 3.584, -7.703], [-1.554, 2.695, -7.185], [0.001, 5.37, -7.176], [1.556, 2.695, -7.182], [-1.554, 2.69, -5.263], [0.001, -0.001, -5.259], [1.556, 2.69, -5.262], [1.553, 0.896, -4.695], [-1.552, 0.897, -4.695], [0.0, 3.584, -4.695], [1.553, 0.897, -2.781], [-1.553, 0.897, -2.781], [0.0, 3.586, -2.781], [-1.553, 2.69, -2.193], [0.0, 0.0, -2.193], [1.553, 2.69, -2.193], [-1.553, 2.69, -0.294], [0.0, 0.0, -0.294], [1.553, 2.69, -0.294], [1.553, 0.897, 0.294], [-1.553, 0.897, 0.294], [0.0, 3.586, 0.294], [1.553, 0.897, 2.193], [-1.553, 0.897, 2.193], [0.0, 3.586, 2.193], [-1.553, 2.69, 2.781], [0.0, 0.0, 2.781], [1.553, 2.69, 2.781], [-1.552, 2.696, 4.69], [0.006, -0.004, 4.69], [1.548, 2.687, 4.69], [1.553, 0.896, 5.271], [-1.553, 0.896, 5.233], [0.0, 3.586, 5.274], [-1.552, 0.896, 7.128], [-3.105, 3.586, 7.2], [0.0, 3.586, 7.207], [1.585, 2.705, 7.722], [-0.029, 0.019, 7.721], [-1.555, 2.653, 7.722], [1.53, 2.675, 9.664], [0.026, 5.363, 9.661], [-1.55, 2.716, 9.663], [0.002, 3.584, 9.654], [-3.104, 3.584, 9.68], [3.108, 3.584, 10.055], [-1.533, 3.487, 11.665], [0.855, 2.301, 11.663], [0.688, 4.961, 11.666], [0.004, 3.582, 12.7], [2.381, 2.268, 12.746], [-0.051, 0.919, 12.746], [-2.322, 2.182, 12.749], [-3.103, 3.586, 13.698], [-0.788, 2.248, 13.744], [1.556, 3.565, 13.744], [-0.757, 4.936, 13.744], [-0.779, 2.238, 15.752], [-3.104, 3.582, 15.722], [1.557, 3.576, 15.752], [-0.77, 4.93, 15.752], [-0.778, 2.236, 17.751], [-3.107, 3.58, 17.737], [1.551, 3.581, 17.751], [-0.778, 4.925, 17.751], [0.776, 2.235, 18.762], [-1.556, 3.581, 18.762], [3.104, 3.581, 18.766], [0.775, 4.927, 18.762], [2.328, 2.237, 19.779], [-0.001, 3.582, 19.777], [0.0, 0.893, 19.778], [-2.331, 2.238, 19.778], [-2.326, 2.233, 21.778], [-0.0, 0.888, 21.777], [0.0, 3.584, 21.774], [2.324, 2.232, 21.779]]}, "structure_relaxed_in_r2scan": {"lattice_angstrom": [[4.659, 2.69, 0.0], [-4.659, 2.69, 0.0], [3.032, -0.748, 38.001]], "species": ["O", "O", "O", "O", "Co", "Co", "Co", "Co", "O", "O", "O", "O", "Al", "Al", "Al", "N", "N", "O", "Al", "Al", "Al", "N", "N", "N", "Al", "Al", "Al", "N", "N", "N", "Al", "Al", "Al", "N", "N", "N", "Al", "Al", "Al", "N", "N", "N", "Al", "Al", "Al", "N", "N", "N", "Al", "Al", "Al", "N", "N", "N", "Al", "Al", "Al", "N", "N", "N", "Al", "Al", "Al", "O", "O", "O", "O", "O", "O", "Co", "Co", "Co", "Co", "O", "O", "O", "O", "Pd", "Pd", "Pd", "Pd", "O", "O", "O", "O", "Co", "Co", "Co", "Co", "O", "O", "O", "O", "Pd", "Pd", "Pd", "Pd"], "cartesian_positions_angstrom": [[-0.717, 2.984, -14.082], [1.627, 1.652, -14.09], [-3.037, 1.644, -14.077], [-0.696, 0.297, -14.081], [0.82, 2.99, -13.096], [-3.793, 3.01, -13.092], [-1.48, 4.336, -13.083], [-1.476, 1.626, -13.078], [2.307, 2.944, -11.99], [-2.171, 2.949, -11.983], [0.067, 4.453, -11.916], [0.053, 1.644, -11.804], [-0.001, 0.262, -10.5], [1.588, 2.686, -10.316], [-1.592, 2.691, -10.271], [-1.561, 0.917, -9.631], [1.558, 0.922, -9.631], [-0.002, 3.488, -9.598], [-1.549, 0.889, -7.745], [1.545, 0.893, -7.744], [0.001, 3.575, -7.71], [-1.552, 2.689, -7.178], [-0.001, 5.363, -7.18], [1.551, 2.688, -7.174], [-1.555, 2.686, -5.26], [-0.001, -0.005, -5.26], [1.553, 2.686, -5.258], [1.552, 0.893, -4.697], [-1.552, 0.894, -4.697], [-0.001, 3.582, -4.696], [1.553, 0.897, -2.781], [-1.553, 0.897, -2.781], [0.0, 3.586, -2.781], [-1.553, 2.69, -2.193], [0.0, 0.0, -2.193], [1.553, 2.69, -2.193], [-1.553, 2.69, -0.294], [0.0, 0.0, -0.294], [1.553, 2.69, -0.294], [1.553, 0.897, 0.294], [-1.553, 0.897, 0.294], [0.0, 3.586, 0.294], [1.553, 0.897, 2.193], [-1.553, 0.897, 2.193], [0.0, 3.586, 2.193], [-1.553, 2.69, 2.781], [0.0, 0.0, 2.781], [1.553, 2.69, 2.781], [-1.552, 2.694, 4.694], [0.004, -0.003, 4.694], [1.548, 2.688, 4.694], [1.553, 0.896, 5.27], [-1.553, 0.896, 5.239], [0.0, 3.586, 5.274], [-1.553, 0.896, 7.135], [-3.106, 3.586, 7.192], [0.0, 3.585, 7.203], [1.581, 2.701, 7.74], [-0.024, 0.017, 7.739], [-1.557, 2.659, 7.74], [1.53, 2.676, 9.669], [0.022, 5.367, 9.667], [-1.553, 2.716, 9.669], [0.0, 3.587, 9.71], [-3.106, 3.585, 9.745], [3.106, 3.586, 10.079], [-1.529, 3.512, 11.744], [0.831, 2.295, 11.744], [0.706, 4.947, 11.745], [0.003, 3.585, 12.77], [2.355, 2.252, 12.805], [-0.02, 0.909, 12.806], [-2.329, 2.214, 12.805], [-3.103, 3.585, 13.8], [-0.788, 2.235, 13.799], [1.567, 3.575, 13.799], [-0.772, 4.944, 13.799], [-0.78, 2.239, 15.8], [-3.105, 3.584, 15.802], [1.555, 3.581, 15.8], [-0.774, 4.933, 15.8], [-0.778, 2.24, 17.817], [-3.107, 3.584, 17.817], [1.551, 3.584, 17.817], [-0.778, 4.929, 17.817], [0.775, 2.239, 18.836], [-1.554, 3.584, 18.837], [3.105, 3.585, 18.836], [0.774, 4.929, 18.836], [2.328, 2.239, 19.86], [-0.001, 3.584, 19.858], [-0.001, 0.894, 19.858], [-2.331, 2.239, 19.86], [-2.331, 2.24, 21.875], [-0.001, 0.896, 21.879], [-0.001, 3.585, 21.871], [2.326, 2.24, 21.874]]}}], "notes_on_the_results": {"notes": ["at hole barriers under 0.66 eV the Fermi level is inside r²SCAN's own valence band, whose holes may hold the barrier up", "a negative interface energy may mean that the two crystals gain by reacting, or may come from where a free chemical potential was put in its range. The barrier is that of the arrangements found, and another search could give a different one", "the search could add or remove atoms at the chemical potentials given, as if from a reservoir, and the interface energy includes what that gained; had the two crystals been their only source, with pure elements left over, the same cells would give −0.54 J/m², or less if those elements reacted in turn"]}, "run_times": ["structure search with the learned potential PET-MAD, 2 runs (97 to 214 atoms): 603 to 1,160 s each on 16 vCPUs (AMD EPYC).", "r²SCAN relaxation in our DFT code (97 atoms): 179 s on 16 vCPUs (AMD EPYC).", "r²SCAN single point in our DFT code (97 atoms): 416 s on 16 vCPUs (AMD EPYC)."]}